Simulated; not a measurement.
{"formula": "Tl4PbI6", "space_group": "Pbam", "property": "electric field gradients and quadrupole couplings", "method": {"name": "r²SCAN+rVV10", "program": "dft", "known_error": "In our tests on 74 crystals, 83 quadrupole couplings of various elements lay typically 10% from the measured ones, and within 25% four times in five, though small ones can be far off."}, "notes": ["The gradients are for atoms at rest. Vzz is the tensor's principal value of largest size. A coupling is the size of eQVzz/h, for the isotope's tabulated quadrupole moment Q (Stone, IAEA, INDC(NDS)-0833, 2021). A site's number counts its element's sites in the structure's order.", "Spin–orbit coupling is left out, which can move the gradients at and beside Tl, Pb and I. In our tests it moved some heavy elements' by next to nothing, and Bi's in Bi₂Se₃ by over half.", "We haven't compared a gradient at Tl1, Tl2 and Pb with measurement, so the known error doesn't cover it.", "The remaining notes are on the crystal's structure and ground state.", "Without spin–orbit coupling, the gap in r²SCAN+rVV10 of a halide of Tl or Pb is typically about 10% too narrow.", "With spin–orbit coupling a gap in r²SCAN+rVV10 is usually too narrow, so it needn't be nearer the real one than the gap without."], "caution": "Some of these results are doubtful; see the notes after them.", "values": {"sites": {"Tl1": {"Vzz_1e21_V_per_m2": -2.36, "asymmetry": 0.79}, "Tl2": {"Vzz_1e21_V_per_m2": 7.15, "asymmetry": 0.14}, "Pb": {"Vzz_1e21_V_per_m2": -4.52, "asymmetry": 0.23}, "I1": {"Vzz_1e21_V_per_m2": -8.27, "asymmetry": 0.94, "Vzz_axis": "towards a neighbouring Tl", "isotope": "127I", "quadrupole_coupling_size_MHz": 138, "highest_NQR_line_MHz": 36.8}, "I2": {"Vzz_1e21_V_per_m2": -9.71, "asymmetry": 0.35, "Vzz_axis": "at 83° to its shortest bond (to Tl)", "isotope": "127I", "quadrupole_coupling_size_MHz": 161, "highest_NQR_line_MHz": 47.4}, "I3": {"Vzz_1e21_V_per_m2": 11.2, "asymmetry": 0.18, "Vzz_axis": "towards a neighbouring Pb", "isotope": "127I", "quadrupole_coupling_size_MHz": 187, "highest_NQR_line_MHz": 55.7}}}, "structure": {"cell": {"a": 9.849, "b": 18.967, "c": 4.578}, "sites": [["Tl", "4g", 0.1032, 0.4199, 0], ["Tl", "4g", 0.2021, 0.7046, 0], ["Pb", "2b", 0, 0, 0.5], ["I", "4g", 0.061, 0.8836, 0], ["I", "4h", 0.0959, 0.2855, 0.5], ["I", "4h", 0.1939, 0.5547, 0.5]], "relaxed_in": "r²SCAN+rVV10", "starting_structure": "a measured one from the Crystallography Open Database"}, "ground_state": {"method": "r²SCAN+rVV10", "program": "dft", "energy_above_hull_meV_per_atom": 0, "magnetic_order": "none"}, "notes_on_the_results": {"notes": ["By Löwdin's projections, I1's p orbital along the axis of Vzz holds 1.78 electrons, and the two across it 1.73 each on average; I2's p orbital along the axis of Vzz holds 1.81 electrons, and the two across it 1.71 each on average; I3's p orbital along the axis of Vzz holds 1.69 electrons, and the two across it 1.77 each on average. These counts move charge from anions to cations, so they compare only between sites with like neighbours, and to about 0.03 electron. In our tests an imbalance of under 0.2 electron followed the gradient poorly.", "Where the asymmetry is near 1, Vzz's sign and axis say little.", "The remaining notes are on the crystal's structure and ground state.", "The ground state's band edges weren't searched for again with spin–orbit coupling, so its gap with that may be too wide."]}, "run_times": {"this_property": ["r²SCAN+rVV10 single point with electric field gradients (22 atoms, 60 k-points): 29 s on 16 vCPUs (AMD EPYC).", "r²SCAN+rVV10 single point (22 atoms, 60 k-points): 26 s on 16 vCPUs (AMD EPYC).", "Together these used 15 vCPU-minutes."]}}